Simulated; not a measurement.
{"material": "amorphous SiO₂/largely crystalline HfO₂ with an oxide layer of 75% Yb and 25% Mg", "family": "dipole layers between amorphous silica and largely crystalline hafnia", "design": {"dopant": "Mg", "codopant": "Yb", "share": 75}, "added_cations_1e14_per_cm2": {"Mg": 1.81, "Yb": 5.44}, "method": "Learned potentials made this structure. NEP89 quenched the two films, and PET-MAD relaxed them, and then, with every mass set to 25 u, melted the middle of the stack at 5000 K, held it at 3200 K for 4.5 ps, cooled it to 1400 K in 9 ps and then to 100 K, and relaxed it. r²SCAN in VASP at 420 eV (PAW, Γ point, dipole correction) then relaxed it for up to 12 steps, towards 0.12 eV/Å. Atoms tagged 0 stayed where the potentials put them, and those tagged 2 moved as one body. A threshold shift is the vacuum step of a blank, which is the same stack with a layer of HfO₂, less this stack's. The learned potential is poor for open 4f shells, so it melted Lu in place of Yb, and only the DFT relaxation tells the two apart. There Yb is trivalent, with its 4f electrons held in the core, so their levels are left out of the gap. Our DFT code has no PAW file of Eu, Gd or Yb with 4f in the core, so VASP calculated these cells. The undoped ones are our DFT code's.", "check_against_measurements": "This method missed its check: for six elements, differences between mean shifts were 0.32 V off, where 0.25 was allowed and predicting no change gives 0.44. That supports a large change's direction, and not its size. The other quantities are unchecked. No measured shift was compared for Yb.", "limits": "There is no silicon channel, gate metal or fixed charge, and the layer was put at the interface by hand. The potentials have no explicit long-range electrostatics. PET-MAD's energies favour large dipoles more than r²SCAN's do, so it probably exaggerates differences between layers. The slab's free faces can set its gap. The melt's height is fixed by an assumed volume for each oxide, which the added thickness mostly repeats.", "note": "This is one small glass. Its step scatters from glass to glass by 0.6 to 1.2 V, depending on the layer, so only the mean of many is a prediction. A state's shares are of its weight inside VASP's PAW spheres, and another division would give other shares.", "zero_of_the_shifts": "The blank only adds HfO₂ to HfO₂, which should shift nothing, yet its vacuum step lies 0.26 ± 0.05 V from that of the stack with no layer, for an unknown cause. So the zero of these shifts is unsure by about that much, and those from the blank were mostly more negative than the measured ones.", "threshold_shift_of_all_cells_V": {"mean": -0.277, "standard_error": 0.067, "cells": 126, "mean_from_the_stack_with_no_layer": -0.003}, "r2SCAN": {"vacuum_step_hafnia_less_silica_eV": -1.603, "slab_gap_eV": 4.152, "highest_filled_state_shares": {"Si": 0.01, "O": 0.98, "Hf": 0.0, "Yb": 0.0, "Mg": 0.0}, "lowest_empty_state_shares": {"Si": 0.0, "O": 0.14, "Hf": 0.85, "Yb": 0.0, "Mg": 0.0}, "threshold_shift_V": -0.023, "largest_force_left_eV_per_angstrom": 0.268, "dopants": {"Mg": {"effective_coordination_number": 3.24, "oxygen_bond_angstrom": 1.971, "share_of_its_oxygens_on_Si": 0.86, "share_of_its_oxygens_on_Hf": 0.29}, "Yb": {"effective_coordination_number": 5.68, "oxygen_bond_angstrom": 2.226, "share_of_its_oxygens_on_Si": 0.48, "share_of_its_oxygens_on_Hf": 0.66}}, "Si_O_Si_bridges": 38, "oxygens_on_one_Si": 20, "O_O_bonds": 0}, "structure_from_the_learned_potentials": {"cell_angstrom": [10.5, 10.5, 29.0], "elements": "Si Si O O Si O O Si O Si Si Si O O O O Si Si O O O O Si O O O O O Si O Si O O O O O Si O Si O Si O O O O O O O O O Si O Si Si Si Si O Si O O O O O Si Si O O O O O O Si O O O O O O Hf O O O O O Hf O O Hf O Hf O O Hf O O O Hf Hf O Hf Hf O O Hf O O O O Hf Hf O Hf Hf Hf O O O O Hf O O O O O O O Hf O Hf Hf O O Hf O O O O Hf Hf Hf O Hf O O Yb O O O O Yb O Mg Yb O O Yb O O O Yb Yb Mg O", "tags": "1001111011100101110100101010010110101001110001111110100011100001001110101122122121122222211111211212222112122221212111122211111121222121212111221111111111111111111", "positions_angstrom": [[6.499, 0.706, 14.806], [10.06, 7.42, 6.442], [2.42, 7.739, 7.581], [3.396, 7.856, 9.845], [3.237, 3.287, 16.472], [0.827, 3.609, 9.591], [6.74, 3.585, 10.623], [6.4, 3.985, 6.989], [8.377, 1.994, 9.604], [2.548, 10.184, 12.066], [0.635, 7.653, 15.23], [7.18, 6.887, 6.136], [9.618, 8.591, 7.494], [4.135, 0.02, 12.159], [2.889, 2.609, 8.505], [0.461, 9.218, 9.742], [0.297, 4.677, 10.696], [8.003, 3.62, 9.621], [6.654, 5.325, 6.046], [1.938, 4.084, 15.895], [2.307, 5.9, 5.785], [6.117, 7.909, 5.405], [5.47, 4.373, 11.21], [0.992, 3.598, 6.979], [4.338, 4.455, 10.049], [8.722, 7.001, 5.576], [1.418, 0.462, 15.984], [6.251, 1.048, 8.552], [8.091, 9.01, 7.859], [1.864, 8.15, 16.23], [3.432, 8.661, 8.431], [1.94, 0.526, 10.824], [2.045, 0.055, 13.597], [0.709, 1.144, 8.426], [9.18, 4.585, 10.247], [4.889, 4.062, 7.558], [7.651, 6.045, 12.688], [2.571, 5.163, 8.259], [4.986, 8.916, 6.03], [0.13, 9.036, 14.521], [1.398, 10.445, 9.356], [8.761, 6.856, 11.889], [0.806, 8.001, 5.538], [0.138, 6.085, 7.203], [6.625, 2.439, 6.408], [6.61, 0.523, 11.122], [10.139, 1.249, 14.122], [6.198, 5.756, 11.821], [0.953, 6.407, 10.532], [7.404, 6.245, 17.898], [2.403, 7.248, 10.987], [2.778, 10.134, 8.424], [0.67, 0.13, 14.556], [1.266, 2.675, 8.314], [3.678, 4.028, 8.625], [6.469, 0.862, 6.928], [3.218, 6.302, 12.001], [5.714, 10.05, 12.085], [4.82, 3.684, 12.492], [7.447, 4.266, 8.188], [7.717, 10.283, 6.872], [4.834, 8.659, 7.637], [3.55, 8.438, 5.344], [7.345, 0.699, 9.702], [1.484, 5.181, 7.033], [7.299, 7.582, 7.622], [1.482, 6.494, 14.495], [7.998, 9.698, 9.347], [6.368, 10.163, 13.587], [5.354, 0.035, 6.003], [2.086, 8.598, 11.908], [2.321, 7.546, 5.966], [0.728, 4.371, 12.18], [10.492, 9.712, 17.965], [3.526, 4.4, 23.605], [5.972, 7.894, 23.653], [7.762, 0.875, 19.862], [6.291, 6.143, 21.841], [7.408, 0.895, 22.121], [4.086, 4.498, 17.174], [3.57, 6.139, 21.645], [6.99, 6.883, 13.989], [2.306, 7.912, 19.881], [8.825, 9.642, 21.644], [7.409, 4.394, 22.127], [8.779, 7.895, 23.602], [3.525, 0.895, 23.596], [2.16, 7.892, 22.122], [5.966, 0.89, 23.646], [1.121, 8.036, 18.19], [5.263, 9.858, 18.458], [2.589, 9.668, 17.959], [9.033, 9.683, 19.464], [10.008, 4.758, 18.985], [8.773, 0.897, 23.597], [10.036, 7.679, 19.392], [1.217, 0.875, 18.156], [10.073, 6.142, 23.23], [7.564, 7.901, 20.043], [2.16, 4.394, 22.127], [4.825, 9.64, 23.224], [6.29, 2.645, 21.838], [1.045, 9.643, 21.843], [5.401, 3.803, 14.396], [4.516, 7.05, 17.568], [5.97, 4.39, 23.656], [1.9, 6.109, 17.795], [8.819, 2.648, 21.644], [4.822, 6.141, 23.232], [2.156, 0.894, 22.125], [3.57, 2.65, 21.646], [8.699, 6.143, 19.56], [7.411, 7.892, 22.126], [0.424, 4.526, 17.171], [1.041, 6.142, 21.836], [9.479, 4.291, 15.884], [6.604, 2.19, 14.084], [4.084, 8.058, 14.992], [9.144, 2.673, 19.436], [8.777, 4.4, 23.602], [3.573, 9.64, 21.64], [1.04, 2.643, 21.835], [2.588, 0.861, 19.908], [5.066, 4.782, 19.549], [2.431, 4.48, 19.998], [4.051, 2.656, 15.237], [3.297, 6.44, 16.029], [5.331, 0.36, 15.887], [10.072, 9.642, 23.232], [3.592, 6.078, 19.411], [0.722, 7.89, 23.652], [0.716, 0.894, 23.654], [4.822, 2.643, 23.231], [7.663, 4.338, 19.96], [0.72, 4.39, 23.653], [10.043, 6.976, 16.256], [3.529, 7.893, 23.595], [3.719, 9.512, 19.61], [10.071, 2.643, 23.229], [6.344, 4.127, 18.092], [7.936, 2.769, 17.894], [6.215, 8.011, 18.472], [6.296, 9.641, 21.833], [8.819, 6.145, 21.644], [3.402, 9.9, 15.846], [8.002, 4.666, 13.561], [5.456, 2.384, 18.394], [7.731, 9.344, 17.966], [4.096, 5.428, 14.463], [3.731, 2.851, 19.515], [2.823, 2.184, 17.592], [2.156, 5.154, 13.236], [8.083, 5.915, 15.628], [7.823, 0.887, 15.74], [0.207, 2.64, 17.867], [8.722, 2.673, 14.663], [6.574, 4.402, 16.015], [10.275, 0.942, 19.678], [5.672, 8.514, 11.733], [6.762, 0.825, 17.722], [4.928, 7.217, 13.171], [9.958, 7.855, 10.7], [4.854, 7.778, 19.944]]}, "structure_after_r2SCAN": {"cell_angstrom": [10.5, 10.5, 29.0], "elements": "Si Si O O Si O O Si O Si Si Si O O O O Si Si O O O O Si O O O O O Si O Si O O O O O Si O Si O Si O O O O O O O O O Si O Si Si Si Si O Si O O O O O Si Si O O O O O O Si O O O O O O Hf O O O O O Hf O O Hf O Hf O O Hf O O O Hf Hf O Hf Hf O O Hf O O O O Hf Hf O Hf Hf Hf O O O O Hf O O O O O O O Hf O Hf Hf O O Hf O O O O Hf Hf Hf O Hf O O Yb O O O O Yb O Mg Yb O O Yb O O O Yb Yb Mg O", "tags": "1001111011100101110100101010010110101001110001111110100011100001001110101122122121122222211111211212222112122221212111122211111121222121212111221111111111111111111", "positions_angstrom": [[6.414, 0.853, 14.663], [10.06, 7.42, 6.442], [2.42, 7.739, 7.581], [3.371, 7.854, 9.829], [2.933, 3.436, 16.2], [0.804, 3.622, 9.571], [6.733, 3.612, 10.624], [6.4, 3.985, 6.989], [8.383, 2.017, 9.608], [2.53, 10.236, 12.035], [0.444, 7.845, 14.986], [7.18, 6.887, 6.136], [9.618, 8.591, 7.494], [4.105, 0.106, 12.236], [2.889, 2.609, 8.505], [0.489, 9.219, 9.732], [0.262, 4.713, 10.652], [7.994, 3.638, 9.618], [6.654, 5.325, 6.046], [1.643, 4.245, 15.629], [2.307, 5.9, 5.785], [6.117, 7.909, 5.405], [5.458, 4.435, 11.154], [0.992, 3.598, 6.979], [4.32, 4.472, 10.022], [8.722, 7.001, 5.576], [1.121, 0.683, 15.784], [6.251, 1.048, 8.552], [8.091, 9.01, 7.859], [1.668, 8.386, 15.961], [3.432, 8.661, 8.431], [1.945, 0.567, 10.785], [1.912, 0.148, 13.518], [0.709, 1.144, 8.426], [9.155, 4.624, 10.211], [4.889, 4.062, 7.558], [7.545, 6.185, 12.537], [2.571, 5.163, 8.259], [4.986, 8.916, 6.03], [-0.119, 9.22, 14.297], [1.405, 10.455, 9.336], [8.649, 7.007, 11.749], [0.806, 8.001, 5.538], [0.138, 6.085, 7.203], [6.625, 2.439, 6.408], [6.571, 0.604, 11.083], [9.941, 1.416, 13.816], [6.123, 5.869, 11.657], [0.873, 6.447, 10.473], [7.152, 6.488, 17.644], [2.324, 7.275, 10.932], [2.778, 10.134, 8.424], [0.438, 0.305, 14.347], [1.266, 2.675, 8.314], [3.678, 4.028, 8.625], [6.469, 0.862, 6.928], [3.11, 6.286, 11.912], [5.683, 10.129, 12.038], [4.771, 3.804, 12.441], [7.447, 4.266, 8.188], [7.717, 10.283, 6.872], [4.834, 8.659, 7.637], [3.55, 8.438, 5.344], [7.356, 0.724, 9.692], [1.484, 5.181, 7.033], [7.299, 7.582, 7.622], [1.28, 6.674, 14.272], [8.012, 9.715, 9.347], [6.411, 10.252, 13.495], [5.354, 0.035, 6.003], [2.138, 8.638, 11.896], [2.321, 7.546, 5.966], [0.656, 4.394, 12.14], [10.237, 9.927, 17.733], [3.241, 4.65, 23.318], [5.686, 8.144, 23.366], [7.477, 1.09, 19.617], [6.006, 6.392, 21.553], [7.123, 1.144, 21.833], [3.852, 4.625, 16.852], [3.285, 6.389, 21.357], [6.827, 6.999, 13.82], [2.021, 8.163, 19.606], [8.54, 9.892, 21.356], [7.123, 4.643, 21.839], [8.494, 8.144, 23.314], [3.24, 1.145, 23.308], [1.874, 8.141, 21.835], [5.681, 1.14, 23.358], [0.849, 8.265, 17.898], [5.001, 10.092, 18.23], [2.328, 9.894, 17.685], [8.769, 9.905, 19.205], [9.734, 5.004, 18.741], [8.487, 1.146, 23.31], [9.766, 7.902, 19.107], [0.94, 1.094, 17.911], [9.788, 6.392, 22.942], [7.288, 8.129, 19.778], [1.874, 4.643, 21.84], [4.539, 9.89, 22.937], [6.005, 2.894, 21.551], [0.76, 9.893, 21.555], [5.136, 3.882, 14.351], [4.297, 7.226, 17.351], [5.685, 4.639, 23.369], [1.71, 6.34, 17.538], [8.533, 2.897, 21.357], [4.537, 6.391, 22.945], [1.871, 1.144, 21.838], [3.284, 2.9, 21.359], [8.432, 6.393, 19.291], [7.126, 8.142, 21.839], [0.221, 4.766, 16.974], [0.755, 6.392, 21.548], [9.275, 4.497, 15.724], [6.438, 2.353, 13.969], [3.914, 8.246, 14.787], [8.906, 2.928, 19.181], [8.492, 4.65, 23.315], [3.287, 9.89, 21.353], [0.754, 2.893, 21.548], [2.297, 1.089, 19.648], [4.769, 5.02, 19.261], [2.152, 4.733, 19.722], [3.702, 2.712, 14.979], [3.109, 6.661, 15.811], [5.186, 0.527, 15.68], [9.786, 9.891, 22.944], [3.322, 6.333, 19.182], [0.436, 8.14, 23.365], [0.43, 1.144, 23.367], [4.536, 2.892, 22.944], [7.382, 4.599, 19.693], [0.434, 4.64, 23.365], [9.893, 7.188, 16.088], [3.243, 8.143, 23.307], [3.431, 9.752, 19.335], [9.785, 2.893, 22.942], [6.1, 4.345, 17.878], [7.69, 2.998, 17.676], [5.941, 8.254, 18.233], [6.01, 9.891, 21.545], [8.533, 6.394, 21.357], [3.185, 10.149, 15.566], [7.966, 4.836, 13.398], [5.202, 2.62, 18.166], [7.467, 9.564, 17.726], [3.909, 5.571, 14.324], [3.458, 3.099, 19.237], [2.548, 2.372, 17.358], [2.027, 5.208, 13.198], [7.89, 6.097, 15.464], [7.711, 1.086, 15.613], [-0.007, 2.892, 17.689], [8.573, 2.888, 14.468], [6.383, 4.586, 15.82], [9.974, 1.165, 19.405], [5.596, 8.618, 11.609], [6.521, 1.056, 17.534], [4.769, 7.308, 12.998], [9.876, 7.904, 10.579], [4.574, 8.031, 19.692]]}, "run_times": ["melt and quench of 2 cells with the learned potential PET-MAD, 64 runs (163 atoms): 2,110 to 5,695 s each on 4 vCPUs (AMD EPYC, Intel Xeon).", "r²SCAN relaxation in VASP, 128 runs (163 atoms): 940 to 15,876 s each on 16 vCPUs (AMD EPYC, Intel Xeon).", "HSE06 single point in VASP, 4 runs (163 atoms): 1,570 to 2,206 s each on 16 vCPUs (AMD EPYC)."]}